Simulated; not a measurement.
{"formula": "CaGaO2Br", "space_group": "C2/m", "property": "band gap", "method": {"name": "HSE06, without phonons or spin–orbit coupling, but for the values that name the coupling", "program": "dft", "known_error": "In our tests on crystals other than halides to which it gave 4 to 6 eV, HSE06 missed 14 measured band gaps by 0.4 eV on average, nearly always too narrow, and 28 edges of absorption by as much, either way."}, "notes": ["Coordinates of k are in the reciprocal axes of the conventional cell."], "structure": {"cell": {"a": 10.032, "b": 3.829, "c": 9.096, "beta": 102.7}, "sites": [["Ca", "4i", 0.1045, 0, 0.2777], ["Ga", "4i", 0.362, 0, 0.0012], ["O", "4i", 0.1867, 0, 0.05], ["O", "4i", 0.476, 0, 0.8497], ["Br", "4i", 0.1625, 0, 0.6274]], "relaxed_in": "r²SCAN", "starting_structure": "a calculated one from the Open Quantum Materials Database"}, "values": {"band_gap_eV": 4.83, "gap_type": "indirect", "valence_top_at": "zone-boundary point k = (1, 0, −0.5)", "conduction_bottom_at": "Γ", "least_direct_gap_eV": 5.03, "least_direct_gap_at": "Γ", "band_gap_with_spin_orbit_eV": 4.78}, "ground_state": {"method": "r²SCAN", "program": "dft", "energy_above_hull_meV_per_atom": 0, "band_gap_eV": 4.13, "magnetic_order": "none"}, "notes_on_the_results": {"notes": ["The gap with spin–orbit coupling is HSE06's, less the 0.05 eV that the coupling takes from the gap in r²SCAN on this structure."]}, "run_times": {"this_property": ["HSE06 single point with band energies (10 atoms, 30 k-points, bands at 6 k-points): 6 s on 16 vCPUs (AMD EPYC).", "r²SCAN+SOC single point with band energies (10 atoms, 60 k-points, with a search for the band edges over many further k-points): 21 s on 16 vCPUs (Intel Xeon).", "Together these used 7.2 vCPU-minutes.", "Of these, the runs added for a study of the band edges with spin–orbit coupling (methods run: r²SCAN+SOC) used 5.6 vCPU-minutes.", "A calculation may also rest on runs that weren't added for it."]}}